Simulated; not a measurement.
{"formula": "YWB4", "space_group": "Pbam", "property": "electric field gradients and quadrupole couplings", "method": {"name": "r²SCAN", "program": "dft", "known_error": "In our tests on 74 crystals, 83 quadrupole couplings of various elements lay typically 10% from the measured ones, and within 25% four times in five, though small ones can be far off."}, "notes": ["The gradients are for atoms at rest. Vzz is the tensor's principal value of largest size. A coupling is the size of eQVzz/h, for the isotope's tabulated quadrupole moment Q (Stone, IAEA, INDC(NDS)-0833, 2021). A site's number counts its element's sites in the structure's order.", "Spin–orbit coupling is left out, which can move the gradients at and beside W. In our tests it moved some heavy elements' by next to nothing, and Bi's in Bi₂Se₃ by over half.", "We haven't compared a gradient at W with measurement, so the known error doesn't cover it.", "The remaining notes are on the crystal's structure and ground state.", "In an intermetallic compound, boride, carbide or silicide of a transition metal, the gap in r²SCAN can be too wide as well as too narrow."], "values": {"sites": {"Y": {"Vzz_1e21_V_per_m2": -4.18, "asymmetry": 0.57}, "W": {"Vzz_1e21_V_per_m2": -9.63, "asymmetry": 0.06}, "B1": {"Vzz_1e21_V_per_m2": -0.66, "asymmetry": 0.31, "Vzz_axis": "at 42° to its shortest bond (to B)", "isotope": "11B", "quadrupole_coupling_size_MHz": 0.651, "highest_NQR_line_MHz": 0.331}, "B2": {"Vzz_1e21_V_per_m2": -0.27, "asymmetry": 0.68, "Vzz_axis": "towards a neighbouring B", "isotope": "11B", "quadrupole_coupling_size_MHz": 0.261, "highest_NQR_line_MHz": 0.14}, "B3": {"Vzz_1e21_V_per_m2": -0.7, "asymmetry": 0.16, "Vzz_axis": "towards a neighbouring B", "isotope": "11B", "quadrupole_coupling_size_MHz": 0.688, "highest_NQR_line_MHz": 0.346}, "B4": {"Vzz_1e21_V_per_m2": 0.76, "asymmetry": 0.46, "Vzz_axis": "at 89° to its shortest bond (to B)", "isotope": "11B", "quadrupole_coupling_size_MHz": 0.747, "highest_NQR_line_MHz": 0.387}}}, "structure": {"cell": {"a": 6.03, "b": 11.652, "c": 3.62}, "sites": [["Y", "4g", 0.1272, 0.1494, 0], ["W", "4g", 0.1297, 0.4161, 0], ["B", "4h", 0.024, 0.693, 0.5], ["B", "4h", 0.1136, 0.5472, 0.5], ["B", "4h", 0.1341, 0.9681, 0.5], ["B", "4h", 0.214, 0.8139, 0.5]], "relaxed_in": "r²SCAN", "starting_structure": "a calculated one from the Materials Project"}, "ground_state": {"method": "r²SCAN", "program": "dft", "energy_above_hull_meV_per_atom": 0, "magnetic_order": "none"}, "notes_on_the_results": {"notes": ["By Löwdin's projections, B1's p orbital along the axis of Vzz holds 0.89 electrons, and the two across it 0.85 each on average; B3's p orbital along the axis of Vzz holds 0.89 electrons, and the two across it 0.85 each on average; B4's p orbital along the axis of Vzz holds 0.78 electrons, and the two across it 0.91 each on average. These counts move charge from anions to cations, so they compare only between sites with like neighbours, and to about 0.03 electron. So small an imbalance says little about the gradient."]}, "run_times": {"this_property": ["r²SCAN single point with electric field gradients (24 atoms, 162 k-points): 4 s on 16 vCPUs (AMD EPYC).", "r²SCAN single point (24 atoms, 162 k-points): 5 s on 16 vCPUs (AMD EPYC).", "Together these used 2.4 vCPU-minutes."]}}